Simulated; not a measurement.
{"formula": "HfCuAl", "space_group": "Imm2", "property": "plasma frequency and Fermi velocity", "method": {"name": "r²SCAN", "program": "The DFT code and BoltzTraP2 26.3.1", "known_error": "In our tests on 28 metals, its plasma frequencies missed the measured ones by 13% in the median and were mostly too high, most of all in the magnets Fe and FeSn, at 1.7 and 2.6 times the measured."}, "notes": ["BoltzTraP2 interpolated the bands from 356 irreducible k-points. The sums over the Fermi surface are at 300 K, without spin–orbit coupling. The plasma frequency is Drude's, unscreened. All electrons are taken to have one mean free path λ, which isn't calculated. Correlations that make electrons heavier are left out."], "structure": {"cell": {"a": 4.208, "b": 6.333, "c": 7.32}, "sites": [["Hf", "2a", 0, 0, 0], ["Hf", "2b", 0, 0.5, 0.0356], ["Cu", "4d", 0, 0.2175, 0.3503], ["Al", "4d", 0, 0.2663, 0.6829]], "relaxed_in": "r²SCAN", "starting_structure": "a calculated one from the Alexandria database"}, "values": {"plasma_frequency_eV": 4.08, "rms_fermi_velocity_1e5_m_per_s": 4.64, "resistivity_times_mean_free_path_1e-16_ohm_m2": 14.1, "lowest_plasma_frequency_eV": 3.19, "highest_plasma_frequency_eV": 4.77, "resistivity_times_mean_free_path_along_best_axis_1e-16_ohm_m2": 10.4, "resistivity_times_mean_free_path_along_worst_axis_1e-16_ohm_m2": 22.3}, "ground_state": {"method": "r²SCAN", "program": "dft", "energy_above_hull_meV_per_atom": 56, "magnetic_order": "none"}, "notes_on_the_results": {"notes": ["The plasma frequency is 4.77 eV along b, 4.14 along c and 3.19 along a, with a root mean square of 4.08. On their own k-mesh, these sums have 0.48 states per eV and atom at the Fermi level.", "The resistivity times λ is 10.4 × 10⁻¹⁶ Ω m² along b, 14.0 along c and 22.3 along a, with a harmonic mean of 14.1.", "The remaining notes are on the crystal's structure and ground state.", "The crystal lies 56 meV per atom above another structure of this formula, one from Alexandria in space group P-62m."]}, "run_times": {"this_property": ["r²SCAN single point with band energies (6 atoms, 500 k-points, bands at 136 k-points): 42 s on 4 vCPUs (Intel Xeon).", "r²SCAN single point with band energies, 2 runs (6 atoms, 500 k-points): 14 s (bands at 356 k-points) and 20 s (bands at 320 k-points) on 16 vCPUs (Intel Xeon).", "BoltzTraP2, band interpolation and Boltzmann transport, 2 runs (6 atoms, 4 bands): 4 s (136 irreducible k-points) and 4 s (356 irreducible k-points) on 4 vCPUs (Intel Xeon).", "Together these used 12 vCPU-minutes."]}}